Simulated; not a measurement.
{"formula": "Cs2RbOCl", "space_group": "Cmcm", "property": "band gap", "method": {"name": "HSE06, without phonons or spin–orbit coupling, but for the values that name the coupling", "program": "dft", "known_error": "In our tests on 150 semiconductors to which it gave 1 to 4 eV, HSE06 missed the measured gap by 0.3 eV on average, and was up to about 1 eV too narrow in ionic ones."}, "notes": ["Coordinates of k are in the reciprocal axes of the conventional cell."], "values": {"band_gap_eV": 2.45, "gap_type": "indirect", "valence_top_at": "zone-boundary point k = (0.5, 0.5, 0)", "conduction_bottom_at": "Γ", "least_direct_gap_eV": 2.53, "least_direct_gap_at": "Γ", "band_gap_with_spin_orbit_eV": 2.45}, "structure": {"cell": {"a": 4.241, "b": 14.531, "c": 10.546}, "sites": [["Cs", "8f", 0, 0.371, 0.0482], ["Rb", "4c", 0, 0.0642, 0.25], ["O", "4a", 0, 0, 0], ["Cl", "4c", 0, 0.734, 0.25]], "relaxed_in": "r²SCAN+rVV10", "starting_structure": "a calculated one from the Alexandria database"}, "ground_state": {"method": "r²SCAN+rVV10", "program": "dft", "energy_above_hull_meV_per_atom": 25, "band_gap_eV": 1.56, "magnetic_order": "none"}, "notes_on_the_results": {"notes": ["Spin–orbit coupling doesn't change the gap in r²SCAN on this structure, and so is taken not to change HSE06's."]}, "run_times": {"this_property": ["HSE06 single point (10 atoms, 48 k-points): 16 s on 16 vCPUs (Intel Xeon).", "r²SCAN single point, 2 runs (10 atoms): 5 s (48 k-points) and 18 s (144 k-points) on 4 vCPUs.", "r²SCAN single point with band energies, 2 runs (10 atoms, 48 k-points): 6 s (bands at 20 k-points) and 9 s (bands at 52 k-points) on 4 vCPUs (AMD EPYC).", "r²SCAN+SOC single point with band energies (10 atoms, 48 k-points, with a search for the band edges over many further k-points): 19 s on 16 vCPUs (Intel Xeon).", "Together these used 12 vCPU-minutes.", "Of these, the runs added for a study of the band edges with spin–orbit coupling (methods run: r²SCAN, r²SCAN+SOC) used 7.6 vCPU-minutes.", "A calculation may also rest on runs that weren't added for it."]}}